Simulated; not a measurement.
{"formula": "Ag3SbS3", "space_group": "P2_1/c", "property": "infrared spectrum", "method": {"name": "r²SCAN, from the harmonic vibrations at Γ and the Born charges", "program": "dft", "known_error": "In our tests of r²SCAN on 200 measured infrared and Raman lines of 41 crystals, half of the frequencies were within 1.6% and nine in ten within 7%, soft ones worst, but no intensity was compared with a measurement."}, "notes": ["By symmetry, the optical modes are 21Ag + 21Bg, seen in Raman spectra alone; and 20Au + 19Bu, seen in infrared spectra alone.", "Only a few kinds of bond are examined in naming a mode's motion, so it may also stretch others.", "The lines are at their harmonic, transverse frequencies. Stability away from Γ wasn't calculated. Intensities are areas, averaged over directions and for a mole of the formula as it's written. A relative one has the largest as 100, and is null where symmetry forbids the line. Brackets give the direction of the field that is absorbed. Only the main shares of the kinetic energy are given.", "The values leave out spin–orbit coupling.", "The remaining notes are on the crystal's structure and ground state.", "r²SCAN puts Cu's and Ag's filled d levels too high, so such a compound's gap is typically 0.6 to 1.1 eV too narrow, and can close."], "caution": "Some of these results are doubtful; see the notes after them.", "values": {"infrared_active_lines": 39, "strongest_line_cm-1": 321, "its_intensity_km_per_mol": 205, "total_intensity_km_per_mol": 1543, "highest_polar_longitudinal_frequency_cm-1": 346, "lines": [{"frequency_cm-1": 19, "symmetry": "Au (∥ b)", "relative_intensity": 1, "raman_active": false, "kinetic_energy": "Ag 57%, Sb 26%, S 17%"}, {"frequency_cm-1": 24, "symmetry": "Ag", "relative_intensity": null, "raman_active": true, "kinetic_energy": "Ag 82%"}, {"frequency_cm-1": 26, "symmetry": "Au (∥ b)", "relative_intensity": 0, "raman_active": false, "kinetic_energy": "Ag 61%, Sb 25%"}, {"frequency_cm-1": 26, "symmetry": "Ag", "relative_intensity": null, "raman_active": true, "kinetic_energy": "Ag 86%"}, {"frequency_cm-1": 27, "symmetry": "Bg", "relative_intensity": null, "raman_active": true, "kinetic_energy": "Ag 92%"}, {"frequency_cm-1": 33, "symmetry": "Bg", "relative_intensity": null, "raman_active": true, "kinetic_energy": "Ag 82%"}, {"frequency_cm-1": 34, "symmetry": "Bu (⊥ b)", "relative_intensity": 3, "raman_active": false, "kinetic_energy": "Ag 92%"}, {"frequency_cm-1": 35, "symmetry": "Ag", "relative_intensity": null, "raman_active": true, "kinetic_energy": "Ag 89%"}, {"frequency_cm-1": 38, "symmetry": "Au (∥ b)", "relative_intensity": 2, "raman_active": false, "kinetic_energy": "Ag 72%, Sb 17%"}, {"frequency_cm-1": 38, "symmetry": "Bg", "relative_intensity": null, "raman_active": true, "kinetic_energy": "Ag 76%"}, {"frequency_cm-1": 40, "symmetry": "Au (∥ b)", "relative_intensity": 4, "raman_active": false, "kinetic_energy": "Ag 81%"}, {"frequency_cm-1": 42, "symmetry": "Bg", "relative_intensity": null, "raman_active": true, "kinetic_energy": "Ag 61%, Sb 25%"}, {"frequency_cm-1": 43, "symmetry": "Bu (⊥ b)", "relative_intensity": 4, "raman_active": false, "kinetic_energy": "Ag 74%, Sb 17%"}, {"frequency_cm-1": 44, "symmetry": "Ag", "relative_intensity": null, "raman_active": true, "kinetic_energy": "Ag 83%"}, {"frequency_cm-1": 50, "symmetry": "Au (∥ b)", "relative_intensity": 0, "raman_active": false, "kinetic_energy": "Ag 97%"}, {"frequency_cm-1": 51, "symmetry": "Bu (⊥ b)", "relative_intensity": 4, "raman_active": false, "kinetic_energy": "Ag 67%, Sb 19%"}, {"frequency_cm-1": 52, "symmetry": "Bg", "relative_intensity": null, "raman_active": true, "kinetic_energy": "Ag 96%"}, {"frequency_cm-1": 55, "symmetry": "Bg", "relative_intensity": null, "raman_active": true, "kinetic_energy": "Ag 69%, S 19%"}, {"frequency_cm-1": 56, "symmetry": "Ag", "relative_intensity": null, "raman_active": true, "kinetic_energy": "Ag 70%, Sb 22%"}, {"frequency_cm-1": 57, "symmetry": "Au (∥ b)", "relative_intensity": 0, "raman_active": false, "kinetic_energy": "Ag 64%, Sb 23%"}, {"frequency_cm-1": 58, "symmetry": "Bu (⊥ b)", "relative_intensity": 2, "raman_active": false, "kinetic_energy": "Ag 89%"}, {"frequency_cm-1": 59, "symmetry": "Ag", "relative_intensity": null, "raman_active": true, "kinetic_energy": "Ag 52%, Sb 34%"}, {"frequency_cm-1": 61, "symmetry": "Bg", "relative_intensity": null, "raman_active": true, "kinetic_energy": "Ag 57%, Sb 30%"}, {"frequency_cm-1": 62, "symmetry": "Au (∥ b)", "relative_intensity": 0, "raman_active": false, "kinetic_energy": "Ag 90%"}, {"frequency_cm-1": 63, "symmetry": "Bg", "relative_intensity": null, "raman_active": true, "kinetic_energy": "Ag 80%, Sb 15%"}, {"frequency_cm-1": 65, "symmetry": "Bu (⊥ b)", "relative_intensity": 4, "raman_active": false, "kinetic_energy": "Ag 93%"}, {"frequency_cm-1": 67, "symmetry": "Ag", "relative_intensity": null, "raman_active": true, "kinetic_energy": "Ag 88%"}, {"frequency_cm-1": 72, "symmetry": "Ag", "relative_intensity": null, "raman_active": true, "kinetic_energy": "Ag 75%, S 16%"}, {"frequency_cm-1": 74, "symmetry": "Bu (⊥ b)", "relative_intensity": 0, "raman_active": false, "kinetic_energy": "Ag 76%, Sb 17%"}, {"frequency_cm-1": 77, "symmetry": "Ag", "relative_intensity": null, "raman_active": true, "kinetic_energy": "Ag 88%"}, {"frequency_cm-1": 78, "symmetry": "Bu (⊥ b)", "relative_intensity": 5, "raman_active": false, "kinetic_energy": "Ag 81%"}, {"frequency_cm-1": 82, "symmetry": "Au (∥ b)", "relative_intensity": 0, "raman_active": false, "kinetic_energy": "Ag 47%, Sb 30%, S 23%"}, {"frequency_cm-1": 86, "symmetry": "Bg", "relative_intensity": null, "raman_active": true, "kinetic_energy": "Sb 44%, Ag 39%, S 18%"}, {"frequency_cm-1": 87, "symmetry": "Bu (⊥ b)", "relative_intensity": 1, "raman_active": false, "kinetic_energy": "Ag 61%, Sb 23%, S 16%"}, {"frequency_cm-1": 89, "symmetry": "Ag", "relative_intensity": null, "raman_active": true, "kinetic_energy": "Sb 50%, Ag 39%"}, {"frequency_cm-1": 96, "symmetry": "Au (∥ b)", "relative_intensity": 0, "raman_active": false, "kinetic_energy": "Ag 95%"}, {"frequency_cm-1": 99, "symmetry": "Bg", "relative_intensity": null, "raman_active": true, "kinetic_energy": "Ag 85%"}, {"frequency_cm-1": 100, "symmetry": "Bu (⊥ b)", "relative_intensity": 0, "raman_active": false, "kinetic_energy": "Sb 63%, S 19%, Ag 18%"}, {"frequency_cm-1": 101, "symmetry": "Ag", "relative_intensity": null, "raman_active": true, "kinetic_energy": "Sb 75%"}, {"frequency_cm-1": 105, "symmetry": "Bg", "relative_intensity": null, "raman_active": true, "kinetic_energy": "Ag 49%, Sb 33%, S 19%"}, {"frequency_cm-1": 107, "symmetry": "Au (∥ b)", "relative_intensity": 6, "raman_active": false, "kinetic_energy": "Ag 57%, Sb 26%, S 17%"}, {"frequency_cm-1": 115, "symmetry": "Ag", "relative_intensity": null, "raman_active": true, "kinetic_energy": "Ag 56%, Sb 24%, S 20%"}, {"frequency_cm-1": 117, "symmetry": "Bu (⊥ b)", "relative_intensity": 6, "raman_active": false, "kinetic_energy": "Ag 52%, Sb 33%, S 16%"}, {"frequency_cm-1": 122, "symmetry": "Bg", "relative_intensity": null, "raman_active": true, "kinetic_energy": "Sb 47%, Ag 41%"}, {"frequency_cm-1": 130, "symmetry": "Au (∥ b)", "relative_intensity": 1, "raman_active": false, "kinetic_energy": "Sb 46%, Ag 42%"}, {"frequency_cm-1": 173, "symmetry": "Bu (⊥ b)", "relative_intensity": 57, "raman_active": false, "kinetic_energy": "S 78%", "motion": "stretches Ag–S"}, {"frequency_cm-1": 174, "symmetry": "Ag", "relative_intensity": null, "raman_active": true, "kinetic_energy": "S 84%", "motion": "stretches Ag–S"}, {"frequency_cm-1": 180, "symmetry": "Au (∥ b)", "relative_intensity": 14, "raman_active": false, "kinetic_energy": "S 90%", "motion": "stretches Ag–S"}, {"frequency_cm-1": 187, "symmetry": "Bg", "relative_intensity": null, "raman_active": true, "kinetic_energy": "S 91%", "motion": "stretches Ag–S"}, {"frequency_cm-1": 195, "symmetry": "Au (∥ b)", "relative_intensity": 37, "raman_active": false, "kinetic_energy": "S 83%", "motion": "stretches Ag–S"}, {"frequency_cm-1": 200, "symmetry": "Bg", "relative_intensity": null, "raman_active": true, "kinetic_energy": "S 92%", "motion": "stretches Ag–S"}, {"frequency_cm-1": 203, "symmetry": "Bu (⊥ b)", "relative_intensity": 44, "raman_active": false, "kinetic_energy": "S 86%", "motion": "stretches Ag–S"}, {"frequency_cm-1": 208, "symmetry": "Ag", "relative_intensity": null, "raman_active": true, "kinetic_energy": "S 82%", "motion": "stretches Ag–S"}, {"frequency_cm-1": 212, "symmetry": "Ag", "relative_intensity": null, "raman_active": true, "kinetic_energy": "S 89%", "motion": "stretches Ag–S"}, {"frequency_cm-1": 215, "symmetry": "Bu (⊥ b)", "relative_intensity": 65, "raman_active": false, "kinetic_energy": "S 90%", "motion": "stretches Ag–S"}, {"frequency_cm-1": 229, "symmetry": "Au (∥ b)", "relative_intensity": 34, "raman_active": false, "kinetic_energy": "S 83%", "motion": "stretches Ag–S"}, {"frequency_cm-1": 233, "symmetry": "Au (∥ b)", "relative_intensity": 2, "raman_active": false, "kinetic_energy": "S 83%", "motion": "stretches Ag–S"}, {"frequency_cm-1": 233, "symmetry": "Bu (⊥ b)", "relative_intensity": 15, "raman_active": false, "kinetic_energy": "S 85%", "motion": "stretches Ag–S"}, {"frequency_cm-1": 237, "symmetry": "Ag", "relative_intensity": null, "raman_active": true, "kinetic_energy": "S 85%", "motion": "stretches Ag–S"}, {"frequency_cm-1": 237, "symmetry": "Bg", "relative_intensity": null, "raman_active": true, "kinetic_energy": "S 84%", "motion": "stretches Ag–S"}, {"frequency_cm-1": 238, "symmetry": "Au (∥ b)", "relative_intensity": 0, "raman_active": false, "kinetic_energy": "S 84%", "motion": "stretches Ag–S"}, {"frequency_cm-1": 238, "symmetry": "Bg", "relative_intensity": null, "raman_active": true, "kinetic_energy": "S 73%, Ag 17%", "motion": "stretches Ag–S"}, {"frequency_cm-1": 242, "symmetry": "Bg", "relative_intensity": null, "raman_active": true, "kinetic_energy": "S 92%", "motion": "stretches Ag–S"}, {"frequency_cm-1": 263, "symmetry": "Bu (⊥ b)", "relative_intensity": 65, "raman_active": false, "kinetic_energy": "S 74%, Ag 20%", "motion": "stretches Ag–S"}, {"frequency_cm-1": 266, "symmetry": "Ag", "relative_intensity": null, "raman_active": true, "kinetic_energy": "S 78%, Ag 18%", "motion": "stretches Ag–S"}, {"frequency_cm-1": 273, "symmetry": "Au (∥ b)", "relative_intensity": 6, "raman_active": false, "kinetic_energy": "S 88%", "motion": "stretches Ag–S"}, {"frequency_cm-1": 273, "symmetry": "Bg", "relative_intensity": null, "raman_active": true, "kinetic_energy": "S 89%", "motion": "stretches Ag–S"}, {"frequency_cm-1": 273, "symmetry": "Ag", "relative_intensity": null, "raman_active": true, "kinetic_energy": "S 89%", "motion": "stretches Ag–S"}, {"frequency_cm-1": 274, "symmetry": "Bu (⊥ b)", "relative_intensity": 52, "raman_active": false, "kinetic_energy": "S 88%", "motion": "stretches Ag–S"}, {"frequency_cm-1": 290, "symmetry": "Au (∥ b)", "relative_intensity": 50, "raman_active": false, "kinetic_energy": "S 82%", "motion": "stretches Sb–S and Ag–S"}, {"frequency_cm-1": 290, "symmetry": "Bu (⊥ b)", "relative_intensity": 72, "raman_active": false, "kinetic_energy": "S 88%", "motion": "stretches Sb–S and Ag–S"}, {"frequency_cm-1": 293, "symmetry": "Ag", "relative_intensity": null, "raman_active": true, "kinetic_energy": "S 87%", "motion": "stretches Sb–S and Ag–S"}, {"frequency_cm-1": 299, "symmetry": "Bg", "relative_intensity": null, "raman_active": true, "kinetic_energy": "S 81%", "motion": "stretches Sb–S and Ag–S"}, {"frequency_cm-1": 302, "symmetry": "Bg", "relative_intensity": null, "raman_active": true, "kinetic_energy": "S 84%", "motion": "stretches Sb–S and Ag–S"}, {"frequency_cm-1": 304, "symmetry": "Au (∥ b)", "relative_intensity": 7, "raman_active": false, "kinetic_energy": "S 82%", "motion": "stretches Ag–S and Sb–S"}, {"frequency_cm-1": 306, "symmetry": "Bu (⊥ b)", "relative_intensity": 76, "raman_active": false, "kinetic_energy": "S 86%", "motion": "stretches Sb–S and Ag–S"}, {"frequency_cm-1": 308, "symmetry": "Ag", "relative_intensity": null, "raman_active": true, "kinetic_energy": "S 86%", "motion": "stretches Sb–S"}, {"frequency_cm-1": 321, "symmetry": "Au (∥ b)", "relative_intensity": 100, "raman_active": false, "kinetic_energy": "S 85%", "motion": "stretches Sb–S"}, {"frequency_cm-1": 333, "symmetry": "Bg", "relative_intensity": null, "raman_active": true, "kinetic_energy": "S 85%", "motion": "stretches Sb–S and Ag–S"}, {"frequency_cm-1": 339, "symmetry": "Ag", "relative_intensity": null, "raman_active": true, "kinetic_energy": "S 88%", "motion": "stretches Sb–S"}, {"frequency_cm-1": 343, "symmetry": "Bu (⊥ b)", "relative_intensity": 12, "raman_active": false, "kinetic_energy": "S 86%", "motion": "stretches Sb–S"}]}, "structure": {"cell": {"a": 6.91, "b": 16.024, "c": 6.275, "beta": 116.4}, "sites": [["Ag", "4e", 0.0161, 0.2428, 0.3038], ["Ag", "4e", 0.0959, 0.5999, 0.5344], ["Ag", "4e", 0.424, 0.1888, 0.202], ["Sb", "4e", 0.3018, 0.0527, 0.6727], ["S", "4e", 0.0367, 0.6359, 0.9487], ["S", "4e", 0.2752, 0.0556, 0.2651], ["S", "4e", 0.4517, 0.6689, 0.6355]], "relaxed_in": "r²SCAN", "starting_structure": "a measured one from the Crystallography Open Database"}, "ground_state": {"method": "r²SCAN", "program": "dft", "energy_above_hull_meV_per_atom": 0, "magnetic_order": "none"}, "notes_on_the_results": {"notes": ["The Born charges, as means over directions and each element's atoms, are 1.03 for Ag, 2.89 for Sb and −1.99 for S. A line's dipole needn't follow from the mean Born charges, since their principal values run from 0.57 to 1.39 for Ag, from 1.69 to 3.83 for Sb and from −3.04 to −1.18 for S.", "The lowest vibration at Γ, at 19 cm⁻¹, is too near zero to tell whether the crystal would distort."]}, "run_times": {"this_property": ["r²SCAN DFPT Γ-point phonons, permittivity and Born charges with their ground state (28 atoms, 24 k-points, further k-points of its own for the field's response): 6.4 min on 16 vCPUs (AMD EPYC).", "r²SCAN DFPT Γ-point phonons with their ground state (28 atoms, 96 k-points): 7.9 min on 16 vCPUs (AMD EPYC).", "Together these used 3.8 vCPU-hours."]}}